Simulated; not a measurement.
{"formula": "ZnFe5O8", "space_group": "I-4m2", "property": "relaxed structure and formation energy", "method": {"name": "r²SCAN+U (U = 2.5 eV on Fe)", "program": "dft", "known_error": "On oxides and halides with a U in our tests, it missed measured formation enthalpies by 0.03 eV per atom and volumes by 1% on average. Its competing phases and elements may have used any of our builds. Put on one zero, their energies agreed within 0.13 meV per atom in nine of ten, but about one magnetic run in fifty ended in another state."}, "notes": ["A learned potential took the relaxation's first steps, and DFT finished it. No distortion of lower symmetry was looked for, except any that an order of spins or orbitals brings, so the crystal may be unstable against one.", "The hull is built from a list of measured and predicted phases of these elements, in the same method. Most of those were relaxed by a learned potential and then loosely by DFT, which in a few left the potential's cell as it was.", "The energies of the metals with a U, and of O₂, F₂ and Cl₂, each have a shift that is fitted to measured formation enthalpies.", "A label such as Fe1 counts that element's sites, in the structure's order.", "The formation energy is relative to hcp Zn, Fe's fitted energy and O₂'s fitted energy.", "Our list of phases has no other structure of this formula, so none was compared.", "In our tests on oxides, the gap in r²SCAN with a U missed measured ones by 0.5 eV on average, and was about as often too wide as too narrow.", "r²SCAN+U can choose the wrong magnetic order, or give one to a crystal that really has none.", "With a U, an order of the d orbitals can distort a crystal far more than it really does."], "caution": "Some of these results are doubtful; see the notes after them.", "structure": {"cell": {"a": 5.963, "c": 8.555}, "sites": [["Zn", "2a", 0, 0, 0], ["Fe", "2c", 0, 0.5, 0.25], ["Fe", "8i", 0.2493, 0, 0.3749], ["O", "8i", 0.2311, 0, 0.612], ["O", "8i", 0.268, 0, 0.1363]], "relaxed_in": "r²SCAN+U (U = 2.5 eV on Fe)", "before_relaxation": {"source": "a calculated one from the Materials Project", "space_group": "F-43m", "cell": {"a": 8.442}, "sites": [["Zn", "4a", 0, 0, 0], ["Fe", "4c", 0.25, 0.25, 0.25], ["Fe", "16e", 0.6265, 0.6265, 0.6265], ["O", "16e", 0.3825, 0.3825, 0.3825], ["O", "16e", 0.8657, 0.8657, 0.8657]]}}, "values": {"formation_energy_eV_per_atom": -1.669, "energy_above_hull_meV_per_atom": 8, "band_gap_eV": 0.19, "gap_is_direct": false, "least_direct_gap_eV": 1.7, "density_g_per_cm3": 5.16, "volume_Å3_per_atom": 10.86, "magnetic_order": "ferrimagnetic", "kind_of_order_is_decided_in_this_method": true, "net_moment_μB_per_formula_unit": 16.0, "dimensions_of_bonding": 3, "is_polar": false, "nearest_neighbours_Å": {"Zn–O": 1.98, "Fe–O": 1.99}, "neighbours": {"Zn": "4 O at 1.98 Å [ZnO₄ tetrahedron]", "Fe1": "4 O at 1.99 Å [FeO₄ tetrahedron]", "Fe2": "6 O (3 at 2.03 and 3 at 2.04 Å) [FeO₆ octahedron, angles 85 to 95°]", "O1": "4 Fe (1 at 1.99 and 3 at 2.03 Å)", "O2": "1 Zn at 1.98 Å and 3 Fe at 2.04 Å"}, "shortest_distances_of_other_pairs_Å": {"Fe–Fe": 2.97, "Zn–Fe": 3.5}, "lowest_mixture_of_other_formulas": [{"formula": "Fe3O4", "space_group": "Imma", "share_of_atoms": 0.5, "formation_energy_eV_per_atom": -1.65, "structure_is_from": "the Materials Project"}, {"formula": "ZnFe2O4", "space_group": "Fd-3m", "share_of_atoms": 0.5, "formation_energy_eV_per_atom": -1.705, "structure_is_from": "the Materials Project"}], "energy_above_that_mixture_meV_per_atom": 8}, "measured": ["Measured on Zn0.5Fe2.5O4 (alloy, spinel, Fd-3m): saturation moment per atom 0.829 μB."], "notes_on_the_results": {"notes": ["The crystal's structure is within 0.1 Å of space group F-43m.", "The crystal's relaxation began in space group F-43m with 14 atoms in the primitive cell, and didn't keep that symmetry.", "Through its 4 O, Zn shares corners with 12 Fe. Through its 4 O, Fe1 shares corners with 12 Fe (Fe–O–Fe 121 to 123°). Through its 6 O, Fe2 shares edges with 6 Fe, and corners with 3 Zn and 3 Fe (Fe–O–Fe 121 to 123°).", "Occupations of the d shells' natural orbitals, out of 1 for each spin, with U = 2.5 eV on Fe: Fe1, majority 0.99 × 2, 0.98 × 3 and minority 1.00, 0.10 × 2, 0.07, 0.05; Fe2, majority 1.00 × 3, 0.99 × 2 and minority 0.28, 0.27, 0.08 × 3.", "The electrons with a U may settle in several states, and this is the lowest that a search found in this cell. The orbitals with a U have less symmetry than the starting structure, and the atoms were free to follow.", "The band gap runs from the top of the valence bands at the zone-boundary point k = (0, 0, 1) in the majority spin to the bottom of the conduction bands at Γ in the other. The least direct gap within one spin lies at Γ. Here k is in the reciprocal axes of the conventional cell."]}, "run_times": {"relaxation_and_ground_state": ["r²SCAN+U single point, 3 runs (14 atoms, spin-polarised): from 20 s (4×4×4 k-mesh) to 2.1 min (75 k-points) on 4 vCPUs (AMD EPYC), summing to 3.0 min.", "r²SCAN+U search for the lowest filling of the orbitals, 3 runs (14 atoms, 16 k-points, spin-polarised, light settings): 8 s to 1.8 min each on 4 vCPUs (AMD EPYC), summing to 3.4 min.", "r²SCAN+U single point, 16 runs: from 11 s (14 atoms, 75 k-points, spin-polarised, light settings) to 40 s (14 atoms, 5×5×5 k-mesh, spin-polarised, light settings) on 4 vCPUs (AMD EPYC), summing to 6.0 min.", "r²SCAN+U single point, 5 runs (spin-polarised): from 14 s to 22 s (both of those: 28 atoms, 64 k-points, light settings) on 16 vCPUs (AMD EPYC), summing to 86 s.", "r²SCAN+U relaxation (14 atoms, 5×5×5 k-mesh, spin-polarised, 5 steps): 33 s on 4 vCPUs (AMD EPYC).", "r²SCAN+U relaxation, 5 runs (14 atoms, spin-polarised): from 14 s (245 k-points, 2 steps) to 24 s (5×5×5 k-mesh, 6 steps) on 16 vCPUs (AMD EPYC), summing to 87 s.", "r²SCAN+U single point with band energies (14 atoms, 245 k-points, bands at 95 k-points, spin-polarised): 24 s on 16 vCPUs (AMD EPYC).", "r²SCAN+U single point with band energies (14 atoms, 245 k-points, bands at 12 k-points, spin-polarised): 27 s on 4 vCPUs (AMD EPYC).", "Together these used 1.8 vCPU-hours."]}}